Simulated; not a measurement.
{"material": "amorphous Ta₂O₅", "defect": "Ag in place of Ta", "method": "These results are calculated by density functional theory, in the hybrid HSE06 unless a key names another functional. The film is modelled by 6 periodic cells, with no surface, which were chosen from 8 for a low energy and a wide gap. First the learned potential PET-MAD-S 1.6 quenched them from the melt at about 70 K/ps, with springs to keep hot anions from pairing. r²SCAN then aged each by keeping whichever of over 100 local disturbances lowered it, and r²SCAN+rVV10 relaxed it to zero stress. Plain r²SCAN then relaxed its atoms once more. Each site is a random Ta atom of a cell. The film only relaxes about the defect, and isn't melted or annealed with it, so an impurity that was there during growth may be bonded otherwise. Our plane-wave PAW DFT code relaxed each charge at fixed volume and spin, first in r²SCAN (500 eV) from distorted starts and from the neighbouring charges' structures, and then in HSE06 (450 eV) from the best of those, at Γ. Spin–orbit coupling and zero-point motion are left out. Charged cells have Kumagai and Oba's correction, and vertical levels that of Gake et al., both in our own code, with the film's dielectric constants from perturbation theory in r²SCAN, at Γ in one to three of its cells. A carrier that is trapped away from the defect gets a point charge of its own, even in a neutral cell. Where such a neutral has one pair and no spin, the defect's point charge is shifted by the dipole of the ions' moves. With a distant carrier the correction is rough, and can be off by more than the error stated below.", "known_error": "In our tests, mostly on vacancies, H and main-group guests in oxides and nitrides, a site's thermodynamic level in HSE06 moved by 0.05 eV in VASP at the same structures (root mean square), by 0.2 in a cell four times as large, and by 0.2 with 60% more starts, which moved a mean of six sites by 0.1. Most hardly moved, and a few by 1 eV or more. Those starts moved HSE06's vertical levels by 0.4 eV, and formation energies in both HSE06 and r²SCAN by 0.2, apart from two sites in Si₃N₄. Where we compared them, HSE06's gaps of such cells lay from about 1.5 eV under measured ones (SiO₂ and AlN) to about 1 over (Nb₂O₅), so whether a level near an edge is in a real film's gap isn't settled.", "check_against_measurements": "In HSE06, eleven vertical levels in amorphous oxides were 0.9 eV from measured absorption, photoemission and detrapping energies (root mean square), which misses our bar of 0.6, though an absorption also has the attraction that these leave out. The error in a change was 1.2 eV, against 2.1 for predicting none. HSE06's thermodynamic levels in two silicate glasses failed against redox potentials in melts: under 80% of pairs were in order, and changes were worse than predicting none. A melt compensates each charge and these cells don't, and the errors follow the defect's charge, by about 1 eV for each unit.", "definitions": "A level is the Fermi level at which two relaxed charges are equal in energy, whatever barrier lies between them. A vertical level keeps the atoms of its first charge, and has no attraction between electron and hole. Each method's edges are its own highest filled and lowest empty levels of the same cell with nothing added. They can be tail states, and they and the film's own traps can lie on the miscoordinated atoms that a fast quench leaves. U is the level at which a charge gains an electron less that at which it loses one. It is given only at sites where every carrier is on or beside the defect, and the spin on the Ag changes in both steps with no bond between anions made or broken, so its mean needn't be the difference of the mean levels. A carrier counts as spread if under about half of it lies in a sphere of 15 atoms' volume. So small a cell can't hold a shallow, hydrogen-like state. A state with no unpaired electron is spin-restricted. Each method has its own state of each charge, which is the lowest that it found before any correction, except that one with a spread carrier has to be 0.7 eV lower to count, and one with a carrier trapped elsewhere 0.5 eV. Charges that weren't tried can be lower, as the film itself can trap further carriers. A bond is any contact within 0.45 Å of the covalent radii's sum that no third atom bridges at over 80°. But two cations, or two anions, that have two N or O neighbours in common count as bonded only if they share a filled orbital near the gap. Formation energies have the Fermi level at the method's own valence edge, and exchange atoms with fcc Ag and bcc Ta. They leave out what the glass itself gained, where undoing the defect shows a gain. If the Ag held all the change, its formal valence would be the charge plus 5. An atom's spin or share is that in its Voronoi cell. Where a state lists contacts between the film's cations, two that have an N or O neighbour in common appear only if they share a filled orbital near the gap. A real bond can be missing from that list.", "charges_tried": ["0", "−1", "−2", "−3", "−4"], "site": "4 of 6", "place_angstrom": [6.43, 11.18, 10.41], "bonds_of_the_Ta_that_was_there_in_r2scan": "O at 1.86, O at 1.86, O at 1.91, O at 1.99, O at 2.09 Å", "the_host_cells_atoms_by_number_of_bonds_in_r2scan": {"O": {"2": 60, "3": 15}, "Ta": {"4": 1, "5": 14, "6": 14, "7": 1}}, "structure_before_relaxing_made_from_the_r2scan_host": {"lattice_angstrom": [[11.385, -0.149, 0.019], [-0.15, 11.592, -0.033], [0.018, -0.032, 11.585]], "positions_angstrom": {"O1": [10.08, 2.67, 7.03], "O2": [6.6, 0.81, 3.03], "O3": [1.36, 6.99, 7.25], "O4": [3.78, 0.42, 7.86], "O5": [0.48, 7.33, 9.8], "O6": [8.26, 4.22, 11.68], "O7": [0.49, 2.14, 9.58], "O8": [6.89, 9.37, 9.47], "O9": [7.6, 3.61, 7.08], "O10": [2.51, 10.36, 0.51], "O11": [4.69, 9.65, 7.81], "O12": [7.02, 8.35, 1.96], "O13": [11.04, 9.82, 5.12], "O14": [7.84, -1.3, 3.63], "O15": [6.18, 9.3, 5.57], "O16": [6.3, 3.47, 1.63], "O17": [4.39, 12.11, 4.33], "O18": [3.3, 6.65, 11.03], "O19": [7.62, 5.57, 5.23], "O20": [2.9, 8.93, 9.8], "O21": [3.16, 3.26, 3.51], "O22": [10.96, 4.2, 2.57], "O23": [5.86, 11.61, 6.14], "O24": [5.0, 9.76, 3.15], "O25": [5.49, 5.91, 6.39], "O26": [0.71, 3.21, 4.6], "O27": [2.99, 5.38, 8.45], "O28": [10.39, 6.23, 0.28], "O29": [1.05, 8.03, 0.74], "O30": [7.23, 1.32, 10.94], "O31": [9.91, 0.61, 10.91], "O32": [1.83, 5.92, 3.08], "O33": [3.13, 7.97, 2.15], "O34": [2.7, 1.44, 5.53], "O35": [10.83, 11.57, 8.2], "O36": [8.93, 3.02, 9.53], "O37": [5.44, 6.15, 1.56], "O38": [9.92, 4.56, 5.12], "O39": [10.57, 9.06, 7.38], "O40": [4.81, 8.71, 12.05], "O41": [4.74, -0.13, -0.85], "O42": [8.76, 2.34, 4.22], "O43": [1.4, 4.73, 10.34], "O44": [5.26, 4.44, 10.68], "O45": [5.44, 7.28, 4.06], "O46": [7.19, 8.03, 7.38], "O47": [10.53, 6.99, 5.65], "O48": [8.61, 5.39, 2.57], "O49": [8.7, 2.24, 1.59], "O50": [7.46, 10.57, 0.38], "O51": [10.63, 3.26, 0.09], "O52": [1.69, 3.47, 1.33], "O53": [5.51, 6.9, 9.08], "O54": [4.97, 2.94, 6.67], "O55": [10.93, 4.89, 8.23], "O56": [8.29, 5.77, 8.56], "O57": [1.56, 8.15, 4.63], "O58": [6.59, 11.63, 8.61], "O59": [1.82, 9.71, 7.11], "O60": [1.99, 11.42, 9.68], "O61": [3.05, 2.33, 10.8], "O62": [9.18, 7.98, 10.01], "O63": [1.12, 0.97, 0.16], "O64": [9.67, 8.7, 1.1], "O65": [7.14, 6.5, 11.04], "O66": [0.72, 9.73, 2.76], "O67": [3.63, 1.03, 1.75], "O68": [6.24, 3.42, 4.28], "O69": [1.26, 0.86, 3.19], "O70": [10.63, 0.6, 5.22], "O71": [8.32, 10.63, 6.8], "O72": [10.82, 6.96, 3.08], "O73": [11.19, 9.85, 10.6], "O74": [8.25, 7.74, 4.51], "O75": [9.77, 11.05, 2.4], "Ta76": [10.14, 10.75, 6.67], "Ta77": [4.39, 1.2, 6.33], "Ta78": [9.17, 4.08, 8.09], "Ta79": [6.02, 10.81, 4.24], "Ta80": [3.07, 0.58, 0.01], "Ta81": [1.41, 4.15, 3.03], "Ta82": [7.3, 2.46, 2.95], "Ta83": [11.18, 10.98, 3.55], "Ta84": [1.27, 3.03, 11.06], "Ta85": [6.26, 4.25, 5.96], "Ta86": [4.24, 5.78, 9.75], "Ta87": [8.92, 2.14, 11.29], "Ta88": [6.42, 4.98, 0.48], "Ta89": [9.8, 4.78, 1.17], "Ta90": [3.02, 1.44, 3.56], "Ta91": [1.08, 5.91, 8.8], "Ta92": [5.16, 7.96, 2.25], "Ta93": [10.33, 2.7, 5.2], "Ta94": [8.29, 9.75, 1.81], "Ta95": [1.19, 7.81, 2.8], "Ta96": [0.49, 8.29, 6.22], "Ta97": [10.72, 8.1, 11.14], "Ta98": [2.96, 10.22, 8.42], "Ta99": [6.54, 9.98, 7.49], "Ta100": [7.51, 7.32, 9.38], "Ta101": [2.94, 8.55, 11.71], "Ta102": [0.22, 0.26, 10.04], "Ta103": [6.63, 7.31, 5.51], "Ta104": [9.4, 6.22, 4.26], "Ag105": [6.43, 11.18, 10.41]}}, "gap_in_hse06_ev": 5.05, "gap_in_r2scan_ev": 3.94, "levels": [{"charges": "0/−1", "above_valence_edge_in_hse06_ev": 2.25, "below_conduction_edge_in_hse06_ev": 2.8, "above_valence_edge_in_r2scan_ev": 1.15, "notes_on_hse06": ["Here a carrier lies mainly on the film's atoms beyond the defect's first neighbours at charge 0, in a trap that the film has anyway or that the defect made."]}, {"charges": "−1/−2", "above_valence_edge_in_hse06_ev": 2.22, "below_conduction_edge_in_hse06_ev": 2.84, "above_valence_edge_in_r2scan_ev": 0.98, "notes_on_hse06": ["Here the spin changes on the atoms beside the Ag, and hardly on the Ag itself."]}, {"charges": "−2/−3", "above_valence_edge_in_hse06_ev": 2.42, "below_conduction_edge_in_hse06_ev": 2.63, "above_valence_edge_in_r2scan_ev": 1.84}, {"charges": "−3/−4", "above_valence_edge_in_hse06_ev": 2.93, "below_conduction_edge_in_hse06_ev": 2.12, "above_valence_edge_in_r2scan_ev": 2.28}, {"charges": "0/−2", "above_valence_edge_in_hse06_ev": 2.23, "below_conduction_edge_in_hse06_ev": 2.82, "above_valence_edge_in_r2scan_ev": 1.06, "notes_on_hse06": ["Here a carrier lies mainly on the film's atoms beyond the defect's first neighbours at charge 0, in a trap that the film has anyway or that the defect made."]}], "vertical_levels": [{"from_charge": "−2", "to_charge": "−3", "above_valence_edge_in_hse06_ev": 3.75, "below_conduction_edge_in_hse06_ev": 1.3}, {"from_charge": "−3", "to_charge": "−2", "above_valence_edge_in_hse06_ev": 1.19, "below_conduction_edge_in_hse06_ev": 3.86}, {"from_charge": "−3", "to_charge": "−4", "above_valence_edge_in_hse06_ev": 4.42, "below_conduction_edge_in_hse06_ev": 0.63}, {"from_charge": "−4", "to_charge": "−3", "above_valence_edge_in_hse06_ev": 1.48, "below_conduction_edge_in_hse06_ev": 3.57}], "u_by_charge_in_hse06_ev": {"−3": 0.5}, "states_in_hse06": [{"charge": "0", "unpaired_electrons": 2, "carriers": "some trapped elsewhere in the film", "lowest_of_the_charges_tried_at_fermi_levels": "below 2.23 eV", "formation_energy_in_r2scan_ev": 12.12, "correction_included_in_hse06_ev": 0.13, "bonds_of_the_added_Ag": "O at 2.15, O at 2.23, O at 2.41, O at 2.47 Å", "new_bonds_between_anions": ["O30–O58 at 1.19 Å"], "atoms_with_most_spin": [{"atom": "O30", "spin": 0.99, "from_the_added_atom_angstrom": 3.0, "bonds": "O at 1.19 Å"}, {"atom": "O58", "spin": 0.98, "from_the_added_atom_angstrom": 3.3, "bonds": "O at 1.19 Å"}], "trapped_pairs": [{"what": "two holes, in a new bond", "mainly_on": [{"atom": "O30", "from_the_added_atom_angstrom": 3.0, "bonds": "O at 1.19 Å"}, {"atom": "O58", "from_the_added_atom_angstrom": 3.3, "bonds": "O at 1.19 Å"}]}], "other_minima": [{"uncorrected_energy_over_this_in_hse06_ev": 0.57, "unpaired_electrons": 2}, {"uncorrected_energy_over_this_in_hse06_ev": 0.94, "unpaired_electrons": 0, "carriers": "on or beside the defect"}, {"uncorrected_energy_over_this_in_hse06_ev": 2.41, "unpaired_electrons": 0, "carriers": "on or beside the defect"}], "unpaired_electrons_tried_in_either_method": [0, 2, 4], "starts": {"HSE06": 6, "r²SCAN": 42}, "largest_force_ev_per_angstrom": 0.033, "relaxed_positions_of_atoms_that_moved_over_0.15_angstrom": {"O1": [9.94, 2.53, 6.95], "O2": [6.75, 0.74, 3.07], "O4": [3.67, 0.5, 7.77], "O6": [8.44, 4.31, 11.88], "O7": [-0.15, 2.34, 10.03], "O8": [7.13, 9.21, 9.1], "O11": [4.78, 9.8, 7.96], "O13": [11.17, 9.99, 5.28], "O14": [7.88, -1.35, 3.79], "O15": [6.06, 9.16, 5.5], "O17": [4.47, 12.13, 4.17], "O22": [11.02, 4.29, 2.87], "O25": [5.38, 5.75, 6.17], "O26": [0.77, 3.3, 4.8], "O30": [6.45, 1.66, 9.89], "O31": [9.54, 0.53, 10.69], "O32": [1.91, 5.96, 3.29], "O34": [2.64, 1.15, 5.33], "O35": [10.8, 11.75, 8.21], "O36": [8.77, 3.22, 9.47], "O37": [5.53, 6.15, 1.42], "O38": [9.82, 4.6, 5.53], "O39": [10.56, 9.21, 7.45], "O41": [4.26, -0.21, -1.31], "O42": [9.05, 2.51, 3.78], "O45": [5.33, 7.19, 3.92], "O46": [7.06, 7.83, 7.18], "O47": [10.53, 7.16, 5.73], "O48": [8.65, 5.5, 2.74], "O49": [8.46, 1.94, 1.1], "O50": [7.6, 10.77, 0.74], "O51": [10.69, 3.32, 0.55], "O52": [1.73, 3.65, 1.42], "O54": [4.86, 2.86, 6.41], "O56": [8.36, 5.8, 8.27], "O58": [6.42, 12.87, 8.74], "O59": [1.92, 9.69, 7.26], "O60": [1.73, 11.49, 9.6], "O62": [9.21, 7.82, 9.98], "O63": [0.97, 0.98, 0.12], "O65": [7.2, 6.37, 10.84], "O66": [0.79, 9.76, 2.9], "O67": [3.63, 1.01, 1.58], "O68": [6.47, 3.29, 4.15], "O69": [1.25, 0.97, 3.09], "O71": [8.24, 10.72, 6.93], "O75": [9.85, 11.04, 2.55], "Ta77": [4.3, 1.1, 6.19], "Ta78": [9.17, 4.09, 7.87], "Ta80": [2.98, 0.48, -0.18], "Ta81": [1.5, 4.21, 3.21], "Ta82": [7.44, 2.35, 2.7], "Ta83": [11.28, 11.07, 3.64], "Ta84": [1.25, 3.04, 11.26], "Ta85": [6.24, 4.11, 5.79], "Ta87": [9.4, 2.37, 11.09], "Ta89": [9.88, 4.96, 1.45], "Ta90": [3.09, 1.38, 3.37], "Ta94": [8.36, 9.77, 1.94], "Ta96": [0.58, 8.44, 6.35], "Ta98": [3.03, 10.35, 8.6], "Ta99": [6.55, 9.74, 7.34], "Ta100": [7.53, 7.25, 9.21], "Ta102": [-0.03, 0.24, 10.12], "Ta103": [6.5, 7.16, 5.36], "Ta104": [9.44, 6.28, 4.47], "Ag105": [6.06, 10.44, 10.88]}}, {"charge": "−1", "unpaired_electrons": 1, "carriers": "on or beside the defect", "formation_energy_in_r2scan_ev": 13.26, "correction_included_in_hse06_ev": 0.13, "bonds_of_the_added_Ag": "O at 2.18, O at 2.21, O at 2.38, O at 2.46 Å", "new_bonds_between_anions": ["O30–O58 at 1.30 Å"], "atoms_with_most_spin": [{"atom": "O58", "spin": 0.51, "from_the_added_atom_angstrom": 2.7, "bonds": "O at 1.30, Ta at 2.14 Å"}, {"atom": "O30", "spin": 0.47, "from_the_added_atom_angstrom": 3.3, "bonds": "O at 1.30, Ta at 2.11 Å"}], "other_minima": [{"uncorrected_energy_over_this_in_hse06_ev": 0.22, "unpaired_electrons": 1, "carriers": "some trapped elsewhere in the film"}, {"uncorrected_energy_over_this_in_hse06_ev": 0.5, "unpaired_electrons": 1}, {"uncorrected_energy_over_this_in_hse06_ev": 0.85, "unpaired_electrons": 1}, {"uncorrected_energy_over_this_in_hse06_ev": 1.05, "unpaired_electrons": 1}, {"uncorrected_energy_over_this_in_hse06_ev": 1.4, "unpaired_electrons": 1, "carriers": "some trapped elsewhere in the film"}], "unpaired_electrons_tried_in_either_method": [1, 3], "starts": {"HSE06": 7, "r²SCAN": 31}, "largest_force_ev_per_angstrom": 0.018, "relaxed_positions_of_atoms_that_moved_over_0.15_angstrom": {"O4": [3.59, 0.45, 7.68], "O8": [7.14, 9.2, 9.14], "O11": [4.81, 9.79, 7.95], "O13": [11.22, 9.94, 5.24], "O14": [7.86, -1.28, 3.78], "O15": [6.09, 9.15, 5.53], "O17": [4.31, 11.95, 4.34], "O19": [7.58, 5.46, 5.12], "O21": [3.19, 3.27, 3.31], "O25": [5.45, 5.77, 6.31], "O30": [6.8, 2.07, 10.83], "O34": [2.87, 1.74, 5.38], "O41": [4.32, -0.16, -1.34], "O42": [8.79, 2.46, 4.1], "O45": [5.35, 7.18, 3.97], "O46": [7.13, 7.82, 7.21], "O49": [8.45, 2.0, 1.48], "O50": [7.62, 10.85, 0.75], "O51": [10.51, 3.19, 0.16], "O54": [5.07, 2.88, 6.84], "O56": [8.32, 5.74, 8.38], "O58": [7.22, 12.74, 10.08], "O59": [1.91, 9.64, 7.25], "O60": [1.81, 11.42, 9.62], "O62": [9.21, 7.8, 10.0], "O67": [3.71, 1.03, 1.6], "O68": [6.13, 3.22, 4.36], "O71": [8.25, 10.68, 6.92], "O75": [9.87, 11.04, 2.55], "Ta80": [3.06, 0.55, -0.19], "Ta83": [11.31, 11.02, 3.63], "Ta90": [3.17, 1.43, 3.39], "Ta94": [8.36, 9.81, 1.94], "Ta98": [3.04, 10.31, 8.56], "Ta99": [6.58, 9.72, 7.38], "Ta103": [6.55, 7.13, 5.38], "Ag105": [6.07, 10.44, 10.87]}}, {"charge": "−2", "unpaired_electrons": 0, "carriers": "on or beside the defect", "lowest_of_the_charges_tried_at_fermi_levels": "above 2.23 eV and below 2.42 eV", "formation_energy_in_r2scan_ev": 14.24, "correction_included_in_hse06_ev": 0.35, "bonds_of_the_added_Ag": "O at 1.91, O at 1.99, O at 2.00, O at 2.02 Å", "other_minima": [{"uncorrected_energy_over_this_in_hse06_ev": 0.44, "unpaired_electrons": 0}, {"uncorrected_energy_over_this_in_hse06_ev": 0.59, "unpaired_electrons": 2}], "unpaired_electrons_tried_in_either_method": [0, 2], "starts": {"HSE06": 3, "r²SCAN": 25}, "largest_force_ev_per_angstrom": 0.01, "relaxed_positions_of_atoms_that_moved_over_0.15_angstrom": {"O4": [3.65, 0.44, 7.7], "O8": [7.05, 9.33, 9.32], "O13": [11.22, 9.92, 5.19], "O21": [3.21, 3.21, 3.38], "O34": [2.71, 1.44, 5.33], "O35": [10.6, 11.62, 8.23], "O41": [4.31, -0.26, -1.35], "O49": [8.75, 2.39, 1.63], "O50": [7.52, 10.66, 0.57], "O59": [1.91, 9.64, 7.25], "O60": [1.77, 11.39, 9.59], "O67": [3.69, 1.0, 1.55], "O71": [8.33, 10.58, 6.63], "Ta80": [3.06, 0.51, -0.25], "Ta90": [3.12, 1.39, 3.31], "Ta98": [3.08, 10.27, 8.55], "Ag105": [6.98, 11.1, 10.3]}}, {"charge": "−3", "unpaired_electrons": 1, "carriers": "on or beside the defect", "lowest_of_the_charges_tried_at_fermi_levels": "above 2.42 eV and below 2.93 eV", "formation_energy_in_r2scan_ev": 16.08, "correction_included_in_hse06_ev": 0.73, "bonds_of_the_added_Ag": "O at 2.03, O at 2.08, O at 2.18, O at 2.23 Å", "atoms_with_most_spin": [{"atom": "Ag105", "spin": 0.51}, {"atom": "O58", "spin": 0.21, "from_the_added_atom_angstrom": 2.0, "bonds": "Ta at 1.84, Ag at 2.03 Å"}], "unpaired_electrons_tried_in_either_method": [1], "starts": {"HSE06": 1, "r²SCAN": 12}, "largest_force_ev_per_angstrom": 0.02, "relaxed_positions_of_atoms_that_moved_over_0.15_angstrom": {"O2": [6.71, 0.88, 3.13], "O4": [3.64, 0.46, 7.69], "O8": [7.03, 9.22, 9.3], "O13": [11.22, 9.91, 5.2], "O30": [7.08, 1.63, 11.08], "O31": [9.73, 0.65, 10.92], "O34": [2.69, 1.41, 5.31], "O35": [10.6, 11.63, 8.23], "O38": [9.99, 4.61, 5.25], "O41": [4.29, -0.25, -1.36], "O48": [8.69, 5.34, 2.72], "O49": [8.79, 2.47, 1.64], "O50": [7.51, 10.77, 0.74], "O58": [6.63, 11.59, 8.46], "O59": [1.91, 9.66, 7.23], "O60": [1.75, 11.41, 9.59], "O62": [9.17, 7.81, 10.06], "O65": [7.02, 6.48, 10.96], "O67": [3.67, 1.01, 1.53], "O71": [8.33, 10.55, 6.63], "O73": [11.04, 9.83, 10.6], "Ta77": [4.32, 1.21, 6.2], "Ta80": [3.03, 0.51, -0.27], "Ta87": [8.75, 2.21, 11.28], "Ta90": [3.12, 1.41, 3.3], "Ta96": [0.61, 8.37, 6.3], "Ta98": [3.07, 10.29, 8.55], "Ta102": [0.03, 0.27, 10.08], "Ag105": [6.8, 11.14, 10.43]}}, {"charge": "−4", "unpaired_electrons": 0, "carriers": "on or beside the defect", "lowest_of_the_charges_tried_at_fermi_levels": "above 2.93 eV", "formation_energy_in_r2scan_ev": 18.36, "correction_included_in_hse06_ev": 1.24, "bonds_of_the_added_Ag": "O at 2.18, O at 2.21, O at 2.41, O at 2.42 Å", "unpaired_electrons_tried_in_either_method": [0, 2], "starts": {"HSE06": 1, "r²SCAN": 15}, "largest_force_ev_per_angstrom": 0.008, "relaxed_positions_of_atoms_that_moved_over_0.15_angstrom": {"O4": [3.6, 0.5, 7.67], "O7": [0.31, 2.15, 9.57], "O8": [7.07, 9.13, 9.29], "O13": [11.22, 9.87, 5.19], "O17": [4.34, 12.04, 4.19], "O21": [3.23, 3.24, 3.38], "O23": [5.8, 11.73, 6.03], "O25": [5.42, 5.91, 6.24], "O28": [10.39, 6.19, 0.44], "O30": [6.99, 1.88, 11.07], "O31": [9.66, 0.65, 10.85], "O34": [2.7, 1.49, 5.31], "O35": [10.6, 11.62, 8.21], "O38": [9.96, 4.59, 5.31], "O41": [4.19, -0.2, -1.4], "O44": [5.12, 4.37, 10.69], "O46": [7.23, 7.8, 7.26], "O48": [8.7, 5.35, 2.75], "O49": [8.76, 2.46, 1.64], "O50": [7.65, 10.85, 0.77], "O53": [5.49, 6.74, 8.9], "O56": [8.38, 5.73, 8.45], "O58": [6.72, 11.61, 8.52], "O60": [1.69, 11.42, 9.58], "O61": [2.89, 2.32, 10.72], "O62": [9.16, 7.74, 10.09], "O63": [0.93, 0.96, 0.1], "O65": [6.95, 6.43, 10.91], "O67": [3.63, 1.01, 1.52], "O71": [8.34, 10.51, 6.64], "O73": [11.0, 9.82, 10.59], "O75": [9.88, 11.01, 2.54], "Ta77": [4.32, 1.24, 6.19], "Ta80": [2.93, 0.53, -0.26], "Ta83": [11.32, 11.01, 3.61], "Ta84": [1.1, 2.99, 11.04], "Ta87": [8.69, 2.23, 11.26], "Ta90": [3.12, 1.41, 3.3], "Ta96": [0.63, 8.36, 6.3], "Ta98": [3.04, 10.32, 8.53], "Ta99": [6.6, 10.1, 7.67], "Ta102": [-0.05, 0.26, 10.08], "Ag105": [6.15, 11.17, 10.83]}}]}